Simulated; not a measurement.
{"formula": "RbTl2MnCl5", "space_group": "I4/mcm", "property": "magnetic ground state among collinear orders", "method": {"name": "r²SCAN+U+rVV10 (U = 1.7 eV on Mn)", "program": "dft", "known_error": "On oxides and halides with a U in our tests, it told rightly whether a magnet has a net moment or is an antiferromagnet in 158 of 184, missed measured ordered moments by 0.3 μB on average, and gave an order to 10 of 11 that really have none. Its competing phases and elements may have used any of our builds. Put on one zero, their energies agreed within 0.13 meV per atom in nine of ten, but about one magnetic run in fifty ended in another state."}, "notes": ["The moments are spins alone, and a site's is that within a sphere whose radius is about 0.4 of its atom's shortest bond.", "A label such as Cl2 counts that element's sites, in the structure's order.", "The values with spin–orbit coupling rest on a further run, with no atom moved and the spins started along c. All the others leave it out.", "In our tests on five chlorides and bromides, the gap in r²SCAN with a U was up to 1.5 eV too narrow.", "With spin–orbit coupling a gap in r²SCAN+U+rVV10 is usually too narrow, so it needn't be nearer the real one than the gap without."], "caution": "Some of these results are doubtful; see the notes after them.", "values": {"magnetic_order": "antiferromagnetic", "kind_of_order_is_decided_in_this_method": true, "net_moment_μB_per_formula_unit": 0.0, "site_moments_μB": {"Mn": [4.31, -4.31], "Cl2": [0.03, -0.03]}, "with_spin_orbit": {"sizes_of_spin_moments_μB": {"Mn": 4.31}}, "without_it_on_the_same_k_points": {"sizes_of_spin_moments_μB": {"Mn": 4.31}}, "list_of_orders": [{"order": "the ground state's order (spins opposed in all of the Mn–Mn pairs at 5.85 Å and all at 7.43 Å)", "energy_meV_per_magnetic_atom": -1.5}, {"order": "spins opposed in all of the Mn–Mn pairs at 5.85 Å and none at 7.43 Å", "energy_meV_per_magnetic_atom": -1.2}, {"order": "spins opposed in half of the Mn–Mn pairs at 5.85 Å and all at 7.43 Å", "energy_meV_per_magnetic_atom": -0.9}, {"order": "spins opposed in half of the Mn–Mn pairs at 5.85 Å and half at 7.43 Å", "energy_meV_per_magnetic_atom": -0.8}, {"order": "parallel spins", "energy_meV_per_magnetic_atom": 0}]}, "structure": {"cell": {"a": 8.273, "c": 14.864}, "sites": [["Rb", "4a", 0, 0, 0.25], ["Tl", "8h", 0.1558, 0.6558, 0], ["Mn", "4b", 0, 0.5, 0.25], ["Cl", "4c", 0, 0, 0], ["Cl", "16l", 0.1587, 0.6587, 0.3477]], "relaxed_in": "r²SCAN+U+rVV10 (U = 1.7 eV on Mn)", "starting_structure": "a calculated one from the Alexandria database"}, "ground_state": {"method": "r²SCAN+U+rVV10", "program": "dft", "energy_above_hull_meV_per_atom": 19}, "notes_on_the_results": {"notes": ["By their coarse meshes of k-points, the list's energies can be several meV off.", "Spins are opposed in all of the Mn–Mn pairs at 5.85 Å and in all at 7.43 Å. The spins form alternating (101) layers, 3.6 Å apart.", "This is the lowest state found from seven collinear starts. The list's distances and energies, per Mn, are from rougher runs with fewer k-points, on the structure relaxed from parallel spins. With the full k-points, and relaxed only where that promised a gain, this state lies 1.5 meV per Mn below parallel spins. Relaxing this order promised next to no gain, so its structure is the one to which the parallel start relaxed. The list leaves out further states, from −0.6 up."]}}